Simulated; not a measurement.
{"formula": "Tb2Ni5C3", "space_group": "P4/mbm", "property": "optical response and colour of a metal", "method": {"name": "r²SCAN", "program": "our DFT code", "known_error": "In our tests on 21 metals, its reflectance near 633 nm missed the measured one by 4 percentage points in the median, but by 19 to 28 in copper, TiN and AuAl₂, and in an earlier test by 38 in VN."}, "notes": ["The spectrum is that of independent particles, without local fields or spin–orbit coupling. The free electrons' damping isn't calculated, but taken as 0.1 eV. The transitions between bands are smeared by 0.1 eV, and their lifetimes, which would smooth peaks and dips, are left out.", "A reflectance is a flat surface's at normal incidence, and the colour is that of its mirror reflection in daylight. They and ε are means over polarisations. The film is free-standing and has that mean ε, and the sunlight is AM1.5G. The sphere is far smaller than the wavelength, and a value for a range is a mean over photon energy.", "The 4f electrons of Tb are held in the core, so every transition from or to them is missing.", "The remaining notes are on the crystal's structure and ground state.", "Tb is calculated as trivalent, with its 4f electrons held in the core, so their moment and levels are left out. Its PAW file is pslibrary's, regenerated with an added f projector that was set by agreement with VASP."], "caution": "Some of these results are doubtful; see the notes after them.", "values": {"unscreened_plasma_energy_of_free_electrons_eV": null, "polarisation_of_plasmon_and_onset": "none, as they are those of the mean ε", "lowest_plasmon_eV": null, "interband_onset_eV": null, "reflectance_percent": {"450 nm": 40, "550 nm": 44, "633 nm": 52, "650 nm": 53}, "permittivity_at_633_nm": {"ε1": -3.0, "ε2": 14}, "interband_ε2": {"0.5 eV": 58, "0.75 eV": 39, "1 eV": 26, "1.25 eV": 26, "1.5 eV": 26, "2 eV": 13, "3 eV": 10, "5 eV": 7.1}, "plasmonic_quality_−ε1/ε2_at_633_nm": 0.21, "colour_CIELAB": {"L*": 73, "a*": 4, "b*": 5, "C*": 7}, "sunlight_absorbed_by_an_opaque_piece_percent": 49, "daylight_through_a_10_nm_film_percent": 37, "width_of_hyperbolic_range_eV": 0.0, "absorption_of_a_small_sphere_in_water_um2_per_um3": {"400 to 700 nm": 19, "700 to 1350 nm": 6.0}, "mean_interband_ε2_from_800_to_2500_nm": 33}, "structure": {"cell": {"a": 8.16, "c": 3.821}, "sites": [["Tb", "4g", 0.1574, 0.6574, 0], ["Ni", "2a", 0, 0, 0], ["Ni", "8j", 0.078, 0.212, 0.5], ["C", "2b", 0, 0, 0.5], ["C", "4h", 0.4409, 0.9409, 0.5]], "relaxed_in": "r²SCAN", "starting_structure": "a calculated one from the Open Quantum Materials Database"}, "ground_state": {"method": "r²SCAN", "program": "our DFT code", "energy_above_hull_meV_per_atom": 0, "magnetic_order_without_4f_moments": "none"}, "notes_on_the_results": {"notes": ["In this method it is a semimetal, whose few free carriers depend on how the Fermi level is smeared. Their plasma energy comes out about 1.5 eV, which is too rough to count as a value, and the plasmon gets none either.", "The mean ε₂ of the transitions between bands is already over 1 at 0.3 eV, the lowest energy that is looked at, so no onset is given.", "At 633 nm, by axis, ε is −5.7 + 16i across c and 2.3 + 10i along c. Depending on the polarisation, it reflects 58% across c and 39% along c, a contrast of 19 points.", "The absorption of a small sphere of it in water has no strong, clear peak between 0.5 and 5 eV, but rises to 46 μm² per μm³ by 5 eV. The sphere's plasmon needs ε₁ near −3.5 and a small ε₂.", "From 1.50 eV to 2.66 eV, ε₁ is negative for one polarisation and positive for another, and that is the widest of several such stretches. But to count as hyperbolic it has to be larger in size than ε₂ in both, and no such range is 0.05 eV wide. Within that stretch it comes nearest at 2.06 eV, where ε is −3.8 + 14i across c and 2.4 + 9.2i along c."]}, "run_times": {"this_property": ["Our DFT code, r²SCAN single point with independent-particle optics (20 atoms, 224 k-points, 112-point k-mesh for the optics, 276 bands, k·p interpolation between the k-points): 3.7 min on 4 vCPUs (AMD EPYC)."]}}